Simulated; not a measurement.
{"material": "amorphous Si₇₃Zr₂₀Ca₇ oxynitride with 42% N", "nominal_atomic_percent": {"Ca": 2.7, "N": 25.82, "O": 35.65, "Si": 28.13, "Zr": 7.71}, "how_its_cells_were_made": "The learned potential PET-MAD-S 1.6 cooled 6 melts of about 101 atoms (starting temperature 3600 to 4200 K) at 78 to 93 K/ps, with its pressure corrected to DFT's, to 45% of their starting temperature, and then to 300 K in a few ps. VASP, in r²SCAN+rVV10 without spin, then relaxed each glass's atoms and volume at 0 K. Springs kept the hot anions from pairing. So fast a quench leaves more disorder than a real glass has, and the composition may really crystallise or unmix.", "cell": "Number 4 of 6. One cell's values scatter about the glass's.", "atoms_in_the_cell": {"Ca": 3, "N": 26, "O": 36, "Si": 28, "Zr": 8}, "structure": {"method": "A learned potential's quench, last relaxed in r²SCAN+rVV10 by our DFT code.", "cubic_cell_side_angstrom": 10.831, "positions_angstrom": {"Ca": [[1.93, 2.25, 10.34], [2.08, 6.99, 4.2], [1.04, 9.19, 9.33]], "N": [[8.11, 7.43, 4.27], [2.92, 7.16, 8.17], [1.9, 0.24, 1.41], [5.04, 8.48, 8.08], [4.75, 6.7, 10.25], [6.16, 9.85, 2.23], [6.46, 4.36, 9.37], [3.33, 10.08, 3.2], [4.41, 3.69, 3.22], [1.71, 4.57, 3.87], [2.82, 3.4, 5.77], [10.19, 1.2, 1.45], [5.03, 2.89, 7.73], [10.24, 8.12, 10.69], [0.13, 9.15, 2.35], [0.4, 5.78, 8.49], [5.32, 8.48, 4.45], [2.09, 8.19, 0.7], [6.05, 1.61, 10.0], [5.42, 6.06, 7.2], [8.73, 1.19, 9.86], [4.26, 0.19, 5.89], [4.27, 1.58, 1.62], [4.12, 9.52, 0.31], [10.6, 4.03, 6.08], [7.46, 8.85, 7.14]], "O": [[1.47, 0.23, 5.76], [8.11, 5.46, 2.02], [2.54, 3.75, 1.37], [8.06, 2.96, 6.51], [1.71, 5.77, 6.26], [6.79, 10.07, 9.65], [8.4, 3.2, 0.85], [2.73, 4.36, 8.25], [7.26, 3.35, 3.25], [2.69, 1.7, 7.82], [3.16, 8.56, 5.75], [8.65, 10.28, 3.48], [0.22, 4.06, 10.69], [9.87, 9.37, 5.94], [4.05, 3.23, 10.41], [9.67, 10.08, 8.43], [9.61, 7.69, 8.07], [7.46, 7.67, 9.6], [0.46, 6.46, 1.96], [4.18, 7.63, 2.07], [2.36, 1.95, 3.57], [5.82, 3.45, 5.44], [7.13, 0.73, 7.57], [7.48, 0.94, 1.57], [8.07, 5.87, 6.56], [6.31, 5.6, 4.06], [10.8, 7.08, 4.96], [6.63, 0.84, 4.27], [10.2, 1.65, 7.53], [2.69, 9.95, 7.89], [0.64, 0.57, 9.61], [9.02, 5.8, 10.06], [9.38, 3.9, 8.46], [9.94, 3.82, 2.89], [5.52, 4.4, 1.16], [6.57, 7.28, 2.04]], "Si": [[8.46, 3.86, 2.31], [9.11, 9.12, 7.28], [4.2, 3.36, 1.38], [8.76, 1.59, 0.71], [0.27, 10.76, 1.79], [2.83, 9.6, 1.5], [1.33, 4.29, 5.52], [9.14, 7.4, 9.69], [7.22, 0.8, 9.17], [1.95, 5.76, 7.91], [3.86, 7.8, 0.41], [7.26, 0.05, 2.99], [0.42, 7.9, 1.17], [10.26, 4.81, 9.49], [5.91, 3.98, 3.92], [10.08, 0.77, 8.88], [2.66, 0.41, 6.72], [2.99, 3.39, 4.06], [5.53, 8.4, 2.74], [7.41, 6.44, 3.15], [9.58, 3.05, 7.04], [6.63, 8.82, 8.62], [3.04, 0.89, 2.61], [3.46, 8.63, 7.39], [4.08, 9.67, 4.77], [5.36, 3.02, 9.45], [3.39, 3.12, 7.34], [4.62, 6.81, 8.52]], "Zr": [[9.69, 8.71, 4.1], [6.56, 7.4, 5.9], [6.56, 5.61, 0.07], [5.49, 0.21, 0.65], [6.7, 4.43, 7.3], [10.08, 6.09, 6.52], [6.05, 1.44, 6.05], [0.74, 4.48, 1.96]]}}, "density": {"method": "The volume that VASP's r²SCAN+rVV10 gave after the learned potential's quench.", "known_error": "It was 4% from the measured density (root mean square) in 45 oxide glasses and dense films.", "g_per_cm3": 3.37}, "thermal_conductivity": {"method": "Calculated by the harmonic theory of Allen and Feldman, in r²SCAN+rVV10 without spin, by our plane-wave PAW DFT code. That relaxed the cell's atoms again at its volume, to 0.003 eV/Å, and found its force constants by perturbation theory, at 500 eV and Γ. They were interpolated to 4×4×4 wavevectors, with the long-ranged forces of the Born charges. A mode's diffusivity sums its couplings to the others by the heat flux, and we gave that sum's delta function a Gaussian's standard deviation of 1.5 meV, which is four spacings of the lower half of the modes. The modes have Bose–Einstein statistics, and the structure is frozen at every temperature. Anharmonicity, the long free paths of sound waves, any electrons' heat and a film's interfaces are left out.", "known_error": "It usually reads low, and it failed its check on films. For about 55 bulk oxide glasses at room temperature, it gave a median 0.8 of the measured value, and 0.65 to 1.1 for eight in ten. About a quarter of those were measured as diffusivities, which we multiplied by our own heat capacities. For 19 oxide and nitride films the median was 0.8 too, but that range was 0.5 to 1.6, and it predicted the changes between one laboratory's films no better than assuming none. In–Zn and In–Ga–Zn oxides read 0.45 to 0.75, and no oxide of Hf or Zr could be checked. Other temperatures are nearly unchecked, and the cold values can be much lower still, as Si₃N₄'s was at 100 K.", "at_300_k_w_per_m_k": 0.885, "along_x_y_and_z_at_300_k_w_per_m_k": [0.871, 0.939, 0.847], "by_temperature_w_per_m_k": {"100 K": 0.402, "150 K": 0.582, "200 K": 0.713, "250 K": 0.811, "300 K": 0.885, "400 K": 0.987, "500 K": 1.05, "600 K": 1.09}}, "dielectric_response": {"method": "Perturbation theory in r²SCAN+rVV10 by our DFT code, on a shifted 2×2×2 mesh, with the ions' part from the harmonic modes at Γ. One soft mode can dominate that part in a cell.", "known_error": "These weren't themselves checked against measurements. In 356 oxide cells both constants were a median 2% above those of a method in VASP, whose static constant erred by about 25% against measured oxides. That one was 1.6 to 1.8 times too high for five of nine films with much La or Zr, and only 0.4 to 0.6 of the four highest measured constants, those of Nb₂O₅, SrTa₂O₆, LaLuO₃ and a bismuth borate.", "electronic_dielectric_constant": 3.66, "static_dielectric_constant": 10.3, "mean_born_charges_e": {"Ca": 2.56, "N": -2.44, "O": -2.06, "Si": 3.31, "Zr": 4.63}}, "run_times": ["r²SCAN+rVV10 relaxation, perturbation theory with a field and Allen–Feldman sums in our DFT code (101 atoms): 396 s on 16 vCPUs (AMD EPYC)."]}